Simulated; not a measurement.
{"formula": "CsRbTl2F4", "space_group": "P2/m", "property": "spin–orbit splittings at the band edges", "method": {"name": "r²SCAN with spin–orbit coupling", "program": "dft", "known_error": "In our tests on 11 semiconductors with no atom heavier than tellurium, r²SCAN's split-off energies were typically 5% under the measured ones (in Carrier and Wei, arXiv:cond-mat/0403409), while its gaps are usually too narrow, and its spin splittings have had only one test against measurement (Sakano et al., arXiv:1205.3005)."}, "notes": ["The bands, and so the gap, were made self-consistent with spin–orbit coupling, with no atom moved.", "The crystal has an inversion, which with time reversal keeps every level twofold, so no band's spins are split.", "Coordinates of k are in the reciprocal axes of the conventional cell.", "The remaining notes are on the crystal's structure and ground state.", "Without spin–orbit coupling, the gap in r²SCAN of a halide of Tl or Pb is typically about 10% too narrow.", "With spin–orbit coupling a gap in r²SCAN is usually too narrow, so it needn't be nearer the real one than the gap without."], "values": {"r²SCAN_gap_without_the_coupling_eV": 3.72, "r²SCAN_gap_with_the_coupling_eV": 3.55, "valence_top_at": "zone-boundary point k = (0.5, 0.5, 0)", "conduction_bottom_at": "zone-boundary point k = (0.5, 0.5, 0)", "valence_spin_splitting_meV": 0, "valence_spin_splitting_coefficient_α_eV_Å": 0, "conduction_spin_splitting_meV": 0, "conduction_spin_splitting_coefficient_α_eV_Å": 0}, "structure": {"cell": {"a": 6.965, "b": 4.02, "c": 7.004, "beta": 109.34}, "sites": [["Cs", "1a", 0, 0, 0], ["Rb", "1e", 0.5, 0.5, 0], ["Tl", "1f", 0, 0.5, 0.5], ["Tl", "1g", 0.5, 0, 0.5], ["F", "2m", 0.2555, 0, 0.7436], ["F", "2n", 0.2623, 0.5, 0.2631]], "relaxed_in": "r²SCAN", "starting_structure": "a calculated one from the Alexandria database"}, "ground_state": {"method": "r²SCAN", "program": "dft", "energy_above_hull_meV_per_atom": 42, "magnetic_order": "none"}, "notes_on_the_results": {"notes": ["Without the coupling, neither edge is a threefold level that lies clear of the other bands, so no split-off energy is given."]}, "run_times": {"this_property": ["r²SCAN+SOC single point with band energies (8 atoms, 54 k-points, with a search for the band edges over many further k-points): 12 s on 16 vCPUs (Intel Xeon)."]}}